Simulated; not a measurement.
{"formula": "TlAlO2", "space_group": "R32", "property": "spin–orbit splittings at the band edges", "method": {"name": "r²SCAN with spin–orbit coupling", "program": "dft", "known_error": "In our tests on 11 semiconductors with no atom heavier than tellurium, r²SCAN's split-off energies were typically 5% under the measured ones (in Carrier and Wei, arXiv:cond-mat/0403409), while its gaps are usually too narrow, and its spin splittings have had only one test against measurement (Sakano et al., arXiv:1205.3005)."}, "notes": ["The bands, and so the gap, were made self-consistent with spin–orbit coupling, with no atom moved.", "Coordinates of k are in the reciprocal axes of the conventional cell.", "The remaining notes are on the crystal's structure and ground state.", "The gap in r²SCAN is typically 20 to 30% too narrow, by our tests.", "With spin–orbit coupling a gap in r²SCAN is usually too narrow, so it needn't be nearer the real one than the gap without."], "structure": {"cell": {"a": 5.416, "c": 14.033}, "sites": [["Tl", "6c", 0, 0, 0.3765], ["Al", "6c", 0, 0, 0.1252], ["O", "3a", 0, 0, 0], ["O", "9e", 0.6084, 0, 0.5]], "relaxed_in": "r²SCAN", "starting_structure": "a calculated one from the Alexandria database"}, "values": {"r²SCAN_gap_without_the_coupling_eV": 2.98, "r²SCAN_gap_with_the_coupling_eV": 2.73, "valence_top_at": "zone-boundary point k = (0, 0, 1.5)", "conduction_bottom_at": "near k = (0.32, 0.32, 0.02)", "valence_spin_splitting_meV": 0, "valence_spin_splitting_coefficient_α_eV_Å": "under 0.05", "conduction_spin_splitting_meV": 94}, "ground_state": {"method": "r²SCAN", "program": "dft", "energy_above_hull_meV_per_atom": 0, "magnetic_order": "none"}, "notes_on_the_results": {"notes": ["Without the coupling, neither edge is a threefold level that lies clear of the other bands, so no split-off energy is given.", "Spins at the valence edge: the band's two branches lie within 1 meV of each other. Near the zone-boundary point k = (0, 0, 1.5) they have no splitting that is linear in k, or one with a coefficient under 0.05 eV Å.", "Spins at the conduction edge: the band's two branches lie 94 meV apart. The edge is a valley away from the k-points at which time reversal makes them meet, so it has no linear coefficient. Of such points the band comes nearest to the edge at Γ, 216 meV higher, near which its branches part by 2αk, with α of 1.11 eV Å along [0 0 1] and 0.27 across it."]}, "run_times": {"this_property": ["r²SCAN+SOC single point with band energies (8 atoms, 108 k-points, with a search for the band edges over many further k-points): 13 s on 16 vCPUs (Intel Xeon)."]}}